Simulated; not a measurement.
{"formula": "ScAl(BO3)2", "space_group": "R-3", "property": "Seebeck coefficient against doping and temperature", "of": {"carriers": "holes"}, "method": {"name": "Boltzmann equation at a constant relaxation time, on r²SCAN's bands with spin–orbit coupling", "program": "The DFT code and BoltzTraP2 26.3.1", "known_error": "In our only tests with gaps over 1 eV in r²SCAN, on three oxides and TiCoSb, whose gaps reach 2.2 eV, it fell short of all 14 measured coefficients, typically by a third."}, "notes": ["BoltzTraP2 interpolated the bands from 159 k-points that symmetry leaves distinct, and misses further points near the edges by about 1 meV.", "Each mass is that of one parabolic band with as many holes and the same conductivity or Seebeck coefficient.", "The values without an axis are for grains of all orientations side by side.", "While one sign of carrier conducts, the coefficient depends on how the relaxation time changes with energy, and not on its length. The second set of values has scattering in proportion to the density of states, which in doped crystals missed measurements by more, nearly always falling short, and sometimes had the wrong sign.", "Doping only moves the Fermi level in the static crystal's bands, which is crude at 10²¹ per cm³. Phonon drag and polarons are left out, and whether the crystal can be so doped or so heated isn't calculated.", "The remaining notes are on the crystal's structure and ground state.", "The gap in r²SCAN is typically 20 to 30% too narrow, by our tests."], "caution": "Some of these results are doubtful; see the notes after them.", "values": {"net_doping_per_cm3": [1e+18, 1e+19, 1e+20, 1e+21], "seebeck_coefficient_microvolt_per_K": {"300 K": [678, 480, 288, 139], "600 K": [823, 624, 428, 245], "900 K": [885, 687, 489, 295]}, "seebeck_coefficient_with_scattering_by_density_of_states_microvolt_per_K": {"300 K": [587, 390, 203, 45], "600 K": [711, 513, 317, 136], "900 K": [791, 593, 396, 207]}, "seebeck_coefficient_by_axis_microvolt_per_K": {"a": {"300 K": [675, 478, 285, 132], "600 K": [817, 619, 423, 240], "900 K": [883, 685, 487, 294]}, "c": {"300 K": [684, 486, 296, 155], "600 K": [835, 637, 440, 256], "900 K": [890, 692, 494, 299]}}, "conductivity_over_relaxation_time_1e18_per_ohm_m_s": {"300 K": [0.013, 0.13, 1.3, 11], "600 K": [0.0089, 0.089, 0.88, 8.1], "900 K": [0.0069, 0.069, 0.69, 6.6]}, "conductivity_over_relaxation_time_by_axis_1e18_per_ohm_m_s": {"a": {"300 K": [0.014, 0.14, 1.4, 12], "600 K": [0.0094, 0.094, 0.93, 8.5], "900 K": [0.0072, 0.072, 0.71, 6.8]}, "c": {"300 K": [0.011, 0.11, 1.0, 9.4], "600 K": [0.008, 0.08, 0.79, 7.5], "900 K": [0.0064, 0.064, 0.64, 6.2]}}, "fermi_level_below_the_valence_band_top_eV": {"300 K": [-0.13, -0.07, -0.01, 0.08], "600 K": [-0.35, -0.23, -0.11, 0.02], "900 K": [-0.59, -0.42, -0.24, -0.05]}, "conductivity_mass_in_electron_masses": {"300 K": [2.1, 2.1, 2.2, 2.6], "600 K": [3.2, 3.2, 3.2, 3.5], "900 K": [4.1, 4.1, 4.1, 4.3]}, "seebeck_mass_in_electron_masses": {"300 K": [4.2, 4.2, 4.3, 5.5], "600 K": [6.4, 6.4, 6.5, 7.0], "900 K": [6.9, 6.9, 6.9, 7.1]}, "highest_power_factor_over_relaxation_time_1e10_W_per_m_K2_s": {"300 K": 21, "600 K": 49, "900 K": 58}, "doping_at_that_power_factor_per_cm3": {"300 K": 1e+21, "600 K": 1e+21, "900 K": 1e+21}, "seebeck_coefficient_at_that_power_factor_microvolt_per_K": {"300 K": 139, "600 K": 245, "900 K": 295}, "gap_of_these_bands_eV": 4.97}, "structure": {"cell": {"a": 4.603, "c": 14.594}, "sites": [["Sc", "3a", 0, 0, 0], ["Al", "3b", 0, 0, 0.5], ["B", "6c", 0, 0, 0.2425], ["O", "18f", 0.0226, 0.3097, 0.2443]], "relaxed_in": "r²SCAN", "starting_structure": "a calculated one, made by putting other elements into a structure from the Materials Project or the Crystallography Open Database and relaxing it with the learned potential PET-OMat"}, "ground_state": {"method": "r²SCAN", "program": "dft", "energy_above_hull_meV_per_atom": 2, "magnetic_order": "none"}, "notes_on_the_results": {"notes": ["The bands have a gap of 4.97 eV, against a gap of 4.97 eV without spin–orbit coupling.", "Within 0.3 eV of their top, the valence bands have maxima at Γ (one valley, shared by 2 bands), at the zone-boundary point k = (0.5, 0, 0.5) (3 valleys, 0.14 eV lower) and at a point near k = (0.55, −0.22, 0.08) (2 valleys, 0.21 eV lower). Here k is in the reciprocal axes of the conventional cell. Valleys with a barrier of under 15 meV between them count as one.", "The highest power factor is sought among the dopings of 10¹⁷ to 10²¹ per cm³ that give the coefficient the carriers' own sign, and leave the Fermi level within 0.5 eV of the gap. At 300, 600 and 900 K it is still rising at one of those limits."]}, "run_times": {"this_property": ["r²SCAN+SOC single point with band energies, 2 runs (10 atoms, 100 k-points): 6 s (bands at 78 k-points) and 10 s (bands at 121 k-points) on 16 vCPUs (AMD EPYC).", "BoltzTraP2, band interpolation and Boltzmann transport (10 atoms, 8 bands, 159 irreducible k-points): 7 s on 4 vCPUs (AMD EPYC).", "BoltzTraP2, band interpolation and search for valleys (10 atoms, 8 bands, 159 irreducible k-points): 3 s on 4 vCPUs (AMD EPYC).", "Together these used 4.9 vCPU-minutes."]}}